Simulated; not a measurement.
{"molecule": "GaH(AsH3)", "what": "The cross section and rate for the ionisation of (arsine)hydridogallium by electrons, with its polarisability, in the gas", "formula": "H4AsGa", "ligands": {"AsH3": "arsine"}, "about": "Each species is calculated as one molecule in vacuum, in its lowest form found. Molecules are chosen to fill series, and some have never been made.", "series": ["The ions of MH(AsH3), in the gas", "The ions of Ga(AsH3)X, in the gas", "The ions of GaHL (L neutral), in the gas", "The ions of GaHₙ(AsH3), in the gas"], "method": {"structure": "The lowest form found of the neutral, a singlet, from starts that the learned potential OrbMol-v2 proposed. It was relaxed in ωB97X-D3(BJ), in PySCF.", "cross_section": "The binary-encounter-Bethe (BEB) model of Kim and Rudd (Phys. Rev. A 50, 3954), a formula with no fitted constant, on the binding and kinetic energies of Hartree–Fock orbitals from PySCF 2.15.1. Those are in def2-TZVP. The level with the largest share (99%) of the orbital that ωB97X-D3(BJ)'s ion lacks is moved to ωB97M-V's vertical ionisation energy, as is any that lies above that, and the others keep Hartree–Fock's energies, which are often too deep. The rates depend strongly on those levels, so they're rougher than the peak. It's the total over all the ions that a collision gives, but leaves out excitation followed by autoionisation. Orbitals of like energies are listed together. Atoms beyond Ne have that basis uncontracted, and SBKJC core potentials, after Huo and Kim (Chem. Phys. Lett. 319, 576). Ionisation from those cores is left out.", "on_G₀W₀'s_levels": "The same sum, on ωB97X-D3(BJ)'s orbitals in that basis, with their binding energies from PySCF's G₀W₀ (density-fitted, by analytic continuation), and with no level moved. Each estimates a band of the photoelectron spectrum, without spin–orbit coupling, though beyond about 20 eV a real band often breaks up into satellites. Levels that DFT puts deeper than 40 eV only keep DFT's energies, and are marked so. A level's make-up is Löwdin's, in the free atoms' orbitals.", "dipole_and_polarisability": "ωB97M-V without its VV10 term, in PySCF, with all electrons in x2c-TZVPPall and diffuse functions. The polarisability is the electronic part alone, from the dipole in small static fields."}, "checks_against_measurements": ["On 13 measured peak cross sections of main-group molecules (etchants, CO2 and halides of Si, Ga, Ge and Sn), BEB on Hartree–Fock's levels is off by a mean of 1.54 Å² (20.6%), and it misses the limits that were set beforehand (20% in values, 50% in their differences, and 85% of those with the right sign). Its mean signed error is -9.8%, and its largest is 3.71 Å². Its differences between related molecules are 38% off, and 10 of the 11 that are clearly not zero have the right sign. On those 13, BEB on G₀W₀'s levels is off by 22.7%, and misses the limits too. On 7 more (alcohols, oxides of nitrogen and C2H2), which are too few to judge, the two are off by 12.5% and 20.6%, or 16.1% and 19.5% with a rough value for SiMe4.", "The rates, and the cross sections away from the peak, aren't checked.", "On 240 measured photoelectron bands up to 20 eV, of 50 small closed-shell molecules with no metal (matched in order), G₀W₀ is off by a mean of 0.24 eV (1.6%) and at most 1.0 eV, which passes the limit of 3% that was set beforehand. On 58 measured first bands of closed shells, many with heavy atoms, G₀W₀ is off by a mean of 0.15 eV (1.3%) and at most 0.5 eV, which passes the limit of 3% that was set beforehand. Radicals' aren't checked.", "On 16 measured polarisabilities (of hydrides, halides, three metallocenes and OsO4), ωB97M-V is off by a mean of 0.31 Å³ (3.6%), which passes the limit of 6% that was set beforehand, as do its trends. It had no case like this one, so this counts as unchecked."], "vertical_ionisation_energy_eV": {"ωB97M-V": 7.86, "PBE0-D3(BJ)": 7.71, "r²SCAN-D4": 7.7, "B2GP-PLYP-D3(BJ)": 7.74, "CCSD(T)": 7.88}, "Hartree–Fock_orbitals_[binding_eV,kinetic_eV,electrons]": [[7.7, 17.0, 2, "moved to the ionisation energy"], [10.4, 16.4, 2], [13.9, 15.1, 2], [14.2, 14.8, 2], [14.6, 14.3, 2], [23.6, 9.9, 2], [31.1, 352.6, 10], [122.3, 166.7, 6], [178.4, 88.7, 2]], "BEB_cross_section_Å²": {"8 eV": 0.046, "10 eV": 0.733, "12 eV": 1.61, "15 eV": 2.96, "20 eV": 5.34, "30 eV": 7.95, "50 eV": 9.46, "70 eV": 9.38, "100 eV": 8.67, "200 eV": 6.51, "500 eV": 3.8, "1000 eV": 2.34}, "its_peak": {"eV": 57, "Å²": 9.51}, "BEB_rate_coefficient_for_Maxwellian_electrons_m³_per_s": {"kT = 2 eV": {"value": 8.4e-16, "with_the_methods'_highest_and_lowest_ionisation_energies": [8.3e-16, 9.3e-16]}, "kT = 3 eV": {"value": 4.7e-15, "with_the_methods'_highest_and_lowest_ionisation_energies": [4.6e-15, 5e-15]}, "kT = 5 eV": {"value": 2.2e-14, "with_the_methods'_highest_and_lowest_ionisation_energies": [2.2e-14, 2.3e-14]}, "kT = 10 eV": {"value": 8.8e-14, "with_the_methods'_highest_and_lowest_ionisation_energies": [8.7e-14, 9e-14]}}, "on_G₀W₀'s_levels": {"G₀W₀_levels_[binding_eV,kinetic_eV,electrons,make-up]": [[7.8, 18.9, 2, "41% Ga 4p, 30% Ga 4s"], [10.2, 17.4, 2, "48% As 4p, 22% H 1s"], [13.4, 15.4, 2, "47% H 1s, 39% As 4p"], [13.6, 15.0, 2, "52% H 1s, 45% As 4p"], [13.7, 15.5, 2, "40% Ga 4s, 30% H 1s"], [21.2, 10.8, 2, "60% As 4s, 34% H 1s"], [25.5, 354.4, 10, "100% Ga 3d"], [104.4, 165.7, 6, "100% Ga 3p", "DFT's"], [155.3, 88.0, 2, "100% Ga 3s", "DFT's"]], "BEB_cross_section_Å²": {"8 eV": 0.0584, "10 eV": 0.719, "12 eV": 1.63, "15 eV": 3.15, "20 eV": 5.62, "30 eV": 8.43, "50 eV": 10.0, "70 eV": 9.96, "100 eV": 9.22, "200 eV": 6.98, "500 eV": 4.11, "1000 eV": 2.55}, "its_peak": {"eV": 57, "Å²": 10.1}, "BEB_rate_coefficient_for_Maxwellian_electrons_m³_per_s": {"kT = 2 eV": 8.6e-16, "kT = 3 eV": 4.8e-15, "kT = 5 eV": 2.3e-14, "kT = 10 eV": 9.2e-14}, "agreement": "Its first level, at 7.81 eV, is 1% below ωB97M-V's vertical ionisation energy. Its peak is 6% above that on Hartree–Fock's levels, and its rate at kT = 3 eV is 4% above theirs."}, "in_ωB97M-V": {"dipole_moment_D": 1.69, "mean_polarisability_Å³": 11.9}, "atoms_in_ωB97X-D3(BJ)_Å": "Ga 0.000 0.000 0.000; H 1.201 0.979 -0.687; As 1.672 1.028 2.140; H 3.168 0.966 1.965; H 1.693 0.867 3.645; H 1.590 2.534 2.159", "run_times": ["ωB97X-D3(BJ) relaxations of a neutral species, with its vibrations, and its single points in four functionals and with spin–orbit coupling, and its ions at that structure, its Hartree–Fock orbitals and its dipole in small fields, in PySCF (6 atoms): 536 s on 4 vCPUs (AMD EPYC).", "ωB97X-D3(BJ) single points of a neutral and its cation, with the neutral's Hartree–Fock orbitals and G0W0 levels, in PySCF (6 atoms): 32 s on 4 vCPUs (AMD EPYC)."]}